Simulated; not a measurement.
{"formula": "Ba2In3Ga5", "space_group": "P-4m2", "property": "optical response and colour of a metal", "method": {"name": "r²SCAN", "program": "dft", "known_error": "In our tests on 21 metals, its reflectance near 633 nm missed the measured one by 4 percentage points in the median, but by 19 to 28 in copper, TiN and AuAl₂, and in an earlier test by 38 in VN."}, "notes": ["The spectrum is that of independent particles, without local fields or spin–orbit coupling. The free electrons' damping isn't calculated, but taken as 0.1 eV. The transitions between bands are smeared by 0.1 eV, and their lifetimes, which would smooth peaks and dips, are left out.", "A reflectance is a flat surface's at normal incidence, and the colour is that of its mirror reflection in daylight. They and ε are means over polarisations. The film is free-standing and has that mean ε, and the sunlight is AM1.5G. The sphere is far smaller than the wavelength, and a value for a range is a mean over photon energy. The dip is the lowest clear local minimum from 390 to 750 nm, and its place is only rough.", "The lowest plasmon is taken as the first energy at which ε₁ rises through zero with an ε₂ under 2, or under 5 if that zero is sharp. The strongest peak of energy loss can lie far higher. Over 8 eV ε₁ often grazes zero, so the plasmon can be many eV wide, and another zero could have counted. Its energy hasn't been tested against measurement."], "values": {"unscreened_plasma_energy_of_free_electrons_eV": 4.25, "least_unscreened_plasma_energy_over_polarisations_eV": 2.6, "polarisation_of_plasmon_and_onset": "across c", "lowest_plasmon_eV": 11.29, "interband_onset_eV": null, "reflectance_percent": {"450 nm": 62, "550 nm": 59, "633 nm": 58, "650 nm": 59}, "permittivity_at_633_nm": {"ε1": -1.6, "ε2": 24}, "dip_in_reflectance": {"wavelength_nm": 620, "reflectance_percent": 58}, "interband_ε2": {"0.5 eV": 50, "0.75 eV": 42, "1 eV": 29, "1.25 eV": 26, "1.5 eV": 27, "2 eV": 24, "3 eV": 17, "5 eV": 4.6}, "plasmonic_quality_−ε1/ε2_at_633_nm": 0.06, "colour_CIELAB": {"L*": 81, "a*": 1, "b*": -2, "C*": 3}, "sunlight_absorbed_by_an_opaque_piece_percent": 37, "daylight_through_a_10_nm_film_percent": 18, "width_of_hyperbolic_range_eV": 0.0, "absorption_of_a_small_sphere_in_water_um2_per_um3": {"400 to 700 nm": 12, "700 to 1350 nm": 4.6}, "mean_interband_ε2_from_800_to_2500_nm": 33}, "structure": {"cell": {"a": 4.755, "c": 11.235}, "sites": [["Ba", "2g", 0, 0.5, 0.2697], ["In", "1a", 0, 0, 0], ["In", "2g", 0, 0.5, 0.8542], ["Ga", "1b", 0.5, 0.5, 0], ["Ga", "1c", 0.5, 0.5, 0.5], ["Ga", "1d", 0, 0, 0.5], ["Ga", "2g", 0, 0.5, 0.6117]], "relaxed_in": "r²SCAN", "starting_structure": "a calculated one from the Alexandria database"}, "ground_state": {"method": "r²SCAN", "program": "dft", "energy_above_hull_meV_per_atom": 31, "magnetic_order": "none"}, "notes_on_the_results": {"notes": ["The free electrons' plasma energy is 4.25 eV (4.9 across c and 2.6 along c). The plasmon is given for light polarised across c, where the crystal conducts best. With the transitions between bands, the lowest plasmon lies at 11.29 eV, where that polarisation's ε₁ rises through zero and ε₂, with the free electrons' part, is 0.30.", "For light polarised across c, the ε₂ of the transitions between bands is already over 1 at 0.3 eV, the lowest energy that is looked at, so no onset is given. A clear window, in which it stays under 1 just above the plasmon, is looked for only where the plasmon lies under 5 eV.", "At 633 nm, by axis, ε is −3.5 + 23i across c and 2.4 + 28i along c.", "The absorption of a small sphere of it in water has no strong, clear peak between 0.5 and 5 eV, but rises to 107 μm² per μm³ by 5 eV. The sphere's plasmon needs ε₁ near −3.5 and a small ε₂.", "From 0.54 eV to 2.34 eV, ε₁ is negative for one polarisation and positive for another. But to count as hyperbolic it has to be larger in size than ε₂ in both, and no such range is 0.05 eV wide. Within that stretch it comes nearest at 1.07 eV, where ε is −20 + 33i across c and 14 + 22i along c."]}, "run_times": {"this_property": ["r²SCAN single point with independent-particle optics (10 atoms, 256 k-points, 128-point k-mesh for the optics, 145 bands, k·p interpolation between the k-points): 2.9 min on 4 vCPUs (AMD EPYC)."]}}